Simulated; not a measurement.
{"property": "capture of carriers at a defect's level", "host": "Hf₀.₅Zr₀.₅O₂ in hafnia's polar orthorhombic form, with Hf and Zr in alternate (001) planes", "formula": "HfZrO4", "space_group": "Pc", "defect": "C on a site of O next to Ga on a site of Hf", "symbol": "C_O–Ga_Hf", "level": "(+2/+1)", "lies_on": "site 4 of O's 4 kinds (2 Hf and 2 Zr at a mean 2.19 Å in the crystal)", "series": ["Capture at the levels of C_O–Ga_Hf in Hf₀.₅Zr₀.₅O₂ in hafnia's polar orthorhombic form, with Hf and Zr in alternate (001) planes", "Capture at the (+2/+1) level of C_O in Hf₀.₅Zr₀.₅O₂ in hafnia's polar orthorhombic form, with Hf and Zr in alternate (001) planes, alone and with a neighbouring defect", "Capture at the (+2/+1) level of Ga_Hf in Hf₀.₅Zr₀.₅O₂ in hafnia's polar orthorhombic form, with Hf and Zr in alternate (001) planes, alone and with a neighbouring defect"], "method": "Every value is calculated by DFT, and not measured, in our plane-wave PAW DFT code. Each is under its method's name: the screened hybrid HSE06; DD-r²SCAN, which is r²SCAN with a share of 1/ε∞ = 0.205 of unscreened exact exchange; the middle-range hybrid HISS; or plain r²SCAN, whose gap is too narrow. The cell has 144 sites, on r²SCAN's lattice, with one mean-value k-point and smooth cutoffs centred on 510 eV (HSE06 and HISS) and 540 eV (DD-r²SCAN and r²SCAN). Each charge's start came from a search of many sites, shapes and spins in r²SCAN and HSE06, on an earlier build. HSE06 relaxed those starts. To find two states that a downhill path joins, one charge's structure is then given the other charge and relaxed. Each method relaxed both states at those spins, and followed each along the line through the minima, with closed shells kept unpolarised. Lower electronic states were searched for at both minima's structures, and not at the other points. The points take a looser SCF tolerance than the default, which moved a test's energy by under 0.2 meV. Where the carrier leaves its orbital on the defect, the difference of the two curves is extended as a straight line. Levels have Kumagai and Oba's correction (Phys. Rev. B 89, 195205), and count from that method's own band edges. The ions beyond the cell are added, as a second vibration that a point charge displaces, to the relaxation energies, Huang–Rhys factors, light, barriers and cross-sections. Cross-sections follow Alkauskas, Yan and Van de Walle (Phys. Rev. B 90, 075202), on each method's anharmonic curves. All take HSE06's electron–phonon coupling with the bands within 26 meV of the edge, uncorrected for the cell's charge, and a point charge's Sommerfeld factor at HSE06's harmonic mean mass. That analysis is by our own code. There is no spin–orbit coupling, dispersion term, vibrational entropy or narrowing of the gap by vibrations.", "lab_check": {"result": "This kind missed most of the marks that were set before it was compared with measurements. Only its levels passed. The figures are HSE06's, mostly for Si, Ge and GaN, and no gate oxide or silicon nitride was checked.", "levels": "Passed in HSE06 and DD-r²SCAN, and missed in the other two. 55 of 57 were found, and missed by 0.13 eV on average (10% of the gap), and by up to 0.67. DD-r²SCAN's missed by 0.13, HISS's by 0.18 and r²SCAN's by 0.28. Differences within a host missed by 0.14 eV, which is 90% of their mean size, though those over 0.2 eV had the right sign in 93% of pairs. The only three in oxides (Ga₂O₃ and ZnO) were all about 0.4 eV too shallow (34 to 71% of their depth). HSE06's gaps of GaN and AlN are 8% too narrow, and the other hybrids' 5 to 16% too wide. Oxides' gaps may be further off.", "relaxation_energies": "Missed. 20 were too large by 0.17 eV on average (53% of the measured mean), as an offset and not a factor, and the other hybrids' were larger still. In GaN about 0.07 eV of that comes from how the measured ones are defined. Changes within a host were good to 28%, and those over 0.1 eV had the right sign in 96% of pairs. Ten phonon energies were 37% too low, largely as they leave out the ions beyond the cell.", "light": "Missed. All 16 energies were too low, by 0.45 eV on average (17%; DD-r²SCAN's missed by 12% and HISS's by 11%) and by up to 1.3 in ZnO, though changes over 0.2 eV within a host all had the right sign. Ten widths in GaN were within 11% on average, but their order was unreliable.", "cross_sections": "Missed badly. 30 of 44 got a value. The 16 that release under three times their relaxation energy were off by a median factor of 10, and by up to 10⁵. The other 14 were off by a median factor of about 6,000, and by up to 10¹⁰ or more, nearly all too low, as were all 7 at attractive centres.", "barriers": "Missed. The cross-sections' own had a value for only 11, which missed by 0.02 eV on average, or as much as their size. Of the 16 classical barriers on the curves, 8 were under 0.1 eV, and the rest were 0.12 to 2.3 eV. So a high barrier or a small cross-section here doesn't show that the real capture is slow."}, "known_error": "A random sample, of 69 levels of 25 defects, was repeated in HSE06 in a cell about twice as large, at one k-point. In gaps over 2 eV the levels moved by 0.3% of the gap on average, the relaxation energies by 1.5% of their mean and the barriers by 5% of theirs. In narrower gaps those were 1.3%, 7% and 27%, the last mostly in a few cases. Cross-sections typically moved under twofold, but at worst by over 10⁵ (in Ge). By the later, fuller set of those repeats, about one in nine distances between the minima, and one in seven Huang–Rhys factors, moved by 10% or more. Searching 26 crossings in all coordinates changed their barriers by about 20% of their mean, and lowered 5 by over 0.1 eV. In a small cell, VASP's HSE06 repeated 172 sums of the two relaxation energies to 0.3% of their mean in the wider gaps, and to 0.5% in the narrower. In one more it ended in another electronic state, and was 55% higher. A barrier that rests on an extended curve is rough. Searching 61 defects again, with three times the random moves, found a lower state at 7 of their 183 stable charges (4%).", "definitions": "Q is the mass-weighted distance along the straight line from the higher charge's minimum (x = 0) to the lower's (x = 1). A charge's relaxation energy is its energy at the other's structure above its own minimum. Its phonon energy is from the cell's curvature along Q about that minimum, and its Huang–Rhys factor counts the phonons in its relaxation. A barrier on the curves is the least classical energy at which the two states meet, with the carrier at its band's edge. Tunnelling or a crossing off the line can make a real activation energy far lower, and a repulsive centre's field adds to it. Marcus's is (released − λ)²/4λ, for the mean relaxation energy λ, where the two are within twofold. A capture is inverted if it releases more than the final charge's relaxation energy. Light's energies are vertical ones, between the level and that band's edge. They're given where they lie in the gap and both charges keep the carrier on the defect, and don't show that it glows. A width is at half height, for a Gaussian. It takes one vibration along the line for all those in the cell, and so is narrower than they would give wherever soft and stiff ones both take part. A cross-section is for direct capture by many phonons alone, into one final structure, and is the coefficient over √(3kT/m), with the density-of-states mass. It leaves out capture through excited or hydrogen-like states, other vibrations, Auger capture and light, so a real one can be far larger. The carrier is taken to be in its band, though many oxides trap holes by themselves. A host's atom between the sites, with an empty site beside it, has sometimes just swung aside by about 1 Å, with its bonds whole. A small v is a vacancy.", "notes_with_values_in_HSE06_unless_they_name_another_method": ["In this host HSE06 traps a hole with no defect, about 0.35 eV from its band's edge. So a defect binds one only by as much as its level is deeper than that.", "Some of these results are doubtful; see the notes after them."], "band_gap_eV": {"HSE06": 5.62, "DD-r²SCAN": 6.33, "HISS": 6.49, "r²SCAN": 4.47}, "level_above_valence_band_eV": {"HSE06": 2.84, "DD-r²SCAN": 3.26, "HISS": 3.48, "r²SCAN": 2.05}, "distance_between_the_minima_u½Å": {"HSE06": 3.15, "DD-r²SCAN": 3.16, "HISS": 3.22, "r²SCAN": 3.03}, "longest_move_of_an_atom_Å": {"HSE06": 0.25, "DD-r²SCAN": 0.25, "HISS": 0.25, "r²SCAN": 0.24}, "part_of_each_relaxation_energy_from_ions_beyond_the_cell_eV": 0.29, "states": [{"charge": 2, "net_spin_μB": 1, "structure_in_HSE06": "One C lies between the sites, with 2 O at 1.34 to 1.38 Å, 1 Ga at 1.95 Å and 2 Zr at 2.67 to 2.74 Å. One Ga lies 0.55 Å from a 7-fold site of Hf, with 4 O at 1.84 to 2.03 Å and 1 C at 1.95 Å. A 4-fold site of O is empty, 1.76 Å from the C and 2.47 Å from the Ga. Those two atoms are 1.95 Å apart. Of the host's other atoms, these have drawn together: O–Zr from 3.23 to 2.69 Å and Zr–O from 3.23 to 2.70 Å.", "relaxation_energy_eV": {"HSE06": 1.28, "DD-r²SCAN": 1.33, "HISS": 1.41, "r²SCAN": 1.18}, "phonon_energy_meV": {"HSE06": 29, "DD-r²SCAN": 29, "HISS": 30, "r²SCAN": 28}, "Huang_Rhys_factor": {"HSE06": 38.0, "DD-r²SCAN": 39.0, "HISS": 41.0, "r²SCAN": 35.0}}, {"charge": 1, "net_spin_μB": 0, "structure_in_HSE06": "One C lies between the sites, with 2 O at 1.44 to 1.48 Å, 1 Ga at 1.93 Å and 2 Zr at 2.35 to 2.77 Å. One Ga lies 0.48 Å from a 7-fold site of Hf, with 4 O at 1.86 to 2.06 Å and 1 C at 1.93 Å. A 4-fold site of O is empty, 1.52 Å from the C and 2.44 Å from the Ga. Those two atoms are 1.93 Å apart.", "relaxation_energy_eV": {"HSE06": 1.32, "DD-r²SCAN": 1.37, "HISS": 1.47, "r²SCAN": 1.21}, "phonon_energy_meV": {"HSE06": 32, "DD-r²SCAN": 33, "HISS": 34, "r²SCAN": 32}, "Huang_Rhys_factor": {"HSE06": 35.0, "DD-r²SCAN": 36.0, "HISS": 38.0, "r²SCAN": 33.0}}], "electron_capture": {"reaction": "C_O–Ga_Hf(+2) + e⁻ → C_O–Ga_Hf(+1)", "centre": "attractive", "energy_released_eV": {"HSE06": 2.78, "DD-r²SCAN": 3.07, "HISS": 3.02, "r²SCAN": 2.42}, "Marcus's_barrier_eV": {"HSE06": 0.42, "DD-r²SCAN": 0.55, "HISS": 0.43, "r²SCAN": 0.31}, "emitted_light_eV": {"HSE06": 1.46, "DD-r²SCAN": 1.71, "HISS": 1.55, "r²SCAN": 1.2}, "its_width_at_0_K_eV": {"HSE06": 0.53, "DD-r²SCAN": 0.54, "HISS": 0.55, "r²SCAN": 0.51}, "absorbed_light_that_frees_the_carrier_eV": {"HSE06": 4.06, "DD-r²SCAN": 4.4, "HISS": 4.43, "r²SCAN": 3.59}, "doubts_on_the_cross_section": "An attractive centre often captures much faster through its hydrogen-like states.", "direct_multiphonon_cross_section_at_300_K_cm²": {"HSE06": 6.5e-19, "DD-r²SCAN": 1.8e-20, "HISS": 4.7e-19, "r²SCAN": 1.2e-17}, "its_range_among_the_hybrids_in_decades": 1.6, "in_HSE06": {"coupling_eV_per_u½Å": 0.012, "coupling_taken_at": "C_O–Ga_Hf(+1)", "Sommerfeld_factor_at_300_K": 18.0, "coefficient_at_300_K_cm³_per_s": 5.7e-12, "cross_section_cm²": {"150 K": 1.3e-19, "450 K": 3.5e-18}, "its_activation_energy_near_300_K_eV": 0.09}}, "hole_capture": {"reaction": "C_O–Ga_Hf(+1) + h⁺ → C_O–Ga_Hf(+2)", "centre": "repulsive", "energy_released_eV": {"HSE06": 2.84, "DD-r²SCAN": 3.26, "HISS": 3.48, "r²SCAN": 2.05}, "Marcus's_barrier_eV": {"HSE06": 0.46, "DD-r²SCAN": 0.68, "HISS": 0.72, "r²SCAN": 0.15}, "emitted_light_eV": {"HSE06": 1.56, "DD-r²SCAN": 1.93, "HISS": 2.07, "r²SCAN": 0.87}, "its_width_at_0_K_eV": {"HSE06": 0.53, "DD-r²SCAN": 0.54, "HISS": 0.55, "r²SCAN": 0.51}, "absorbed_light_that_frees_the_carrier_eV": {"HSE06": 4.16, "DD-r²SCAN": 4.62, "HISS": 4.95, "r²SCAN": 3.26}, "doubts_on_the_cross_section": "With the coupling at C_O–Ga_Hf(+1) instead, HSE06 gives 5.9e-24 cm².", "direct_multiphonon_cross_section_at_300_K_cm²": {"HSE06": 1.5e-22, "DD-r²SCAN": "under 1e-24", "HISS": "under 1e-24", "r²SCAN": 7.2e-19}, "in_HSE06": {"coupling_eV_per_u½Å": 0.013, "coupling_taken_at": "C_O–Ga_Hf(+2)", "Sommerfeld_factor_at_300_K": 0.016, "coefficient_at_300_K_cm³_per_s": 1.1e-15, "cross_section_cm²": {"150 K": 5e-24, "450 K": 2.1e-21}, "its_activation_energy_near_300_K_eV": 0.16}}, "agreement_between_methods": {"the_level_lies": {"in the gap's upper half": "HSE06, DD-r²SCAN and HISS", "in the gap's lower half": "r²SCAN"}, "the_lower_barrier_on_the_curves_is": {"the electron's": "HSE06, DD-r²SCAN and HISS", "the hole's": "r²SCAN"}, "the_electron's_capture_is": {"inverted": "HSE06, DD-r²SCAN, HISS and r²SCAN"}, "the_hole's_capture_is": {"inverted": "HSE06, DD-r²SCAN, HISS and r²SCAN"}, "range_of_λ_among_the_hybrids_as_percent_of_its_mean": 10}, "atoms_in_HSE06": {"orbital_that_takes_the_carrier": "By Löwdin's projections at x = 0.5 and one k-point, which can make like atoms differ, it has 40% on C1 (mostly p), 17% on Zr2 (mostly d), 12% on O1 (mostly p) and 6% on O2 (mostly p), and 2% on the half of the atoms that is furthest from the defect.", "bonds_and_near_distances_that_change_most_Å_from_+2_to_+1": ["Zr2–C1 2.674 → 2.350", "Zr2–O11 2.696 → 3.002", "O12–Zr3 2.692 → 2.979", "Zr2–O2 2.410 → 2.242", "Zr2–O10 2.004 → 2.110", "O1–C1 1.345 → 1.444"], "columns": "atom | place at x = 0, in Å from the defect's middle | move to x = 1, in Å | moments at x = 0 and 1, in μB | Bader charges likewise", "nearest_atoms": ["C1 | 0.66 -0.07 0.65 | -0.20 0.13 0.04 | 0.39 0.00 | 0.66 0.11", "Ga1 | 0.32 -0.51 -1.22 | 0.02 0.00 0.07 | 0.06 0.00 | 1.87 1.82", "O1 | 0.91 -1.13 1.44 | -0.07 0.03 0.03 | 0.14 0.00 | -1.30 -1.27", "O2 | 1.71 0.82 0.74 | -0.05 0.09 -0.03 | 0.11 0.00 | -1.30 -1.25", "O3 | -0.54 -2.10 -1.54 | 0.01 0.00 0.00 | 0.01 0.00 | -1.35 -1.36", "O4 | 1.46 0.95 -1.95 | 0.02 0.01 -0.01 | 0.01 0.00 | -1.38 -1.38", "O5 | -1.22 0.59 -1.87 | 0.00 0.01 -0.03 | 0.00 0.00 | -1.39 -1.39", "O6 | 2.08 -1.48 -1.51 | 0.01 0.01 0.02 | 0.01 0.00 | -1.35 -1.36", "Hf1 | -2.26 2.04 -0.72 | 0.00 -0.02 -0.02 | 0.01 0.00 | 2.76 2.75", "O7 | -3.32 0.78 0.56 | -0.03 0.02 0.00 | 0.00 0.00 | -1.39 -1.39", "O8 | -1.58 2.82 1.11 | -0.04 0.00 -0.01 | 0.01 0.00 | -1.39 -1.39", "Zr1 | -2.61 -0.55 1.98 | 0.01 0.03 -0.01 | 0.01 0.00 | 2.73 2.73", "O9 | -1.17 0.63 3.00 | -0.03 -0.03 0.07 | 0.02 0.00 | -1.41 -1.40", "Zr2 | 0.22 2.13 2.11 | -0.04 -0.12 -0.13 | 0.13 0.00 | 2.67 2.62", "Zr3 | 2.94 -0.52 2.08 | -0.10 0.07 -0.09 | 0.01 0.00 | 2.73 2.73", "O10 | -0.53 3.00 3.75 | 0.03 -0.03 -0.02 | 0.00 0.00 | -1.35 -1.38", "O11 | 2.02 3.54 3.54 | 0.09 0.07 0.09 | 0.00 0.00 | -1.39 -1.38", "O12 | 4.68 -1.98 3.52 | 0.07 -0.08 0.09 | 0.00 0.00 | -1.40 -1.39"]}, "curves_in_HSE06": {"columns": "x | Q in u½Å | the cell's energy in eV above its own minimum, of C_O–Ga_Hf(+2) | of C_O–Ga_Hf(+1). Brackets mark a point that the curve leaves out, as one charge's electrons are changing their state there or before it, and a dash one that wasn't obtained.", "points": ["-1.66 | -5.23 | 2.561 | (5.143)", "-1.21 | -3.81 | 1.394 | (4.004)", "-0.79 | -2.48 | 0.599 | 2.875", "-0.38 | -1.19 | 0.139 | 1.840", "0.00 | 0.00 | 0.000 | 1.032", "0.25 | 0.79 | 0.061 | 0.605", "0.50 | 1.57 | 0.244 | 0.281", "0.75 | 2.36 | 0.554 | 0.073", "1.00 | 3.15 | 0.993 | 0.000", "1.35 | 4.24 | 1.837 | 0.160", "1.67 | 5.25 | 2.866 | 0.624", "1.98 | 6.22 | 4.134 | 1.427", "2.28 | 7.18 | (5.617) | 2.631"]}, "host_crystal": {"primitive_cell_Å": ["0.0000 5.0511 0.0000", "-0.0077 0.0000 5.0781", "5.2654 0.0000 -0.0080"], "supercell_matrix": [[-2, 1, -1], [1, -2, -1], [-1, -2, 1]], "nearest_image_Å": 12.5, "means_over_directions_in_r²SCAN": {"optical_permittivity": 4.88, "static_permittivity": 23.6, "mean_longitudinal_optical_phonon_meV": 83}, "masses_of_one_band_and_valley_in_HSE06": {"electron": {"density_of_states": 1.8, "harmonic_mean": 1.8}, "hole": {"density_of_states": 2.5, "harmonic_mean": 1.7}}}, "notes_on_the_results": {"notes_with_values_in_HSE06_unless_they_name_another_method": ["In C_O–Ga_Hf(+2), C has left its site.", "C_O–Ga_Hf(+2) is never the lowest charge (a negative U), by at least 0.22 eV: +3 and +1 are equal at 3.07 eV from the valence band's edge, though their lowest states and its own aren't all on one kind of site.", "In C_O–Ga_Hf(+1), C has left its site."]}, "run_times": ["HSE06 relaxation and search for lower electronic states in our DFT code, 3 runs (144 atoms): 30 to 33 s each on one H100.", "HSE06 in our DFT code: both charges' relaxations, the points of both curves, and the searches for lower electronic states (144 atoms): 218 s on one H100.", "HSE06 relaxation of the perfect supercell, and band edges in the primitive cell, in our DFT code (144 atoms): 24 s on one H200.", "HSE06 electron–phonon couplings with the band edges in our DFT code (144 atoms): 146 s on one H100.", "DD-r²SCAN in our DFT code: both charges' relaxations, the points of both curves, and the searches for lower electronic states (144 atoms): 260 s on one H100.", "DD-r²SCAN relaxation of the perfect supercell, and band edges in the primitive cell, in our DFT code (144 atoms): 24 s on one H200.", "HISS in our DFT code: both charges' relaxations, the points of both curves, and the searches for lower electronic states (144 atoms): 342 s on one H100.", "HISS relaxation of the perfect supercell, and band edges in the primitive cell, in our DFT code (144 atoms): 34 s on one H200.", "r²SCAN in our DFT code: both charges' relaxations, the points of both curves, and the searches for lower electronic states (144 atoms): 1,347 s on 32 vCPUs (AMD EPYC 9755).", "r²SCAN relaxation of the perfect supercell, and band edges in the primitive cell, in our DFT code (144 atoms): 17 s on 32 vCPUs (AMD EPYC)."]}